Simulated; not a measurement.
{"material": "amorphous Al₀.₆Y₀.₄O₁.₅ on GaN", "family": "amorphous insulators on GaN and silicon carbide", "design": {"channel": "GaN", "host": "Al", "guest": "Y", "share": 0.4, "nitrogen": 0}, "what": "one periodic stack of amorphous Al₀.₆Y₀.₄O₁.₅ and GaN(0001), with two interfaces", "formula": "Al29Ga120Y19H18N120O81", "method": "Quenched from the melt with the learned potential PET-MAD, and partly relaxed in r²SCAN with the channel's inner planes held. The barriers use this stack's line-up, HSE06 edges for the channel, and dielectric-dependent PBE0 edges for the vibrating glass. The channel is two mirrored halves, whose backs are capped with hydrogen and face each other across a gap.", "check_against_measurements": {"summary": "Barriers for holes were compared with 18 photoemission values from three groups, mostly of simple oxides on GaN. A change of insulator within one group's values was 0.63 eV off, against 1.03 eV for predicting no change, but among the metal oxides alone it was hardly better than predicting no change. Barriers for electrons failed the same check (1.6 eV off, no better than no change), and oxynitrides, the interface's own dipole and the other properties are unchecked.", "properties": {"barrier for holes": {"bar": "missed, with an error in a change of 0.63 eV, where 0.5 was allowed and predicting no change gives 1.03", "least_change_taken_as_resolved": "0.65 eV"}}, "failed": {"barrier for electrons": "an error in a change of 1.63 eV, against a bar of 0.50 and 1.60 for predicting no change"}}, "known_limit": "Against 12 measured cases on GaN and SiC, ten of this method's conduction edges were within about 0.8 eV, as often high as low. MgO's was about 3 eV too low, and that of an oxide of Al and Ti 1.5 eV too high. So a change in the barrier for electrons between insulators was no better than predicting none.", "caveats": ["By our own rule, a cell is partly crystallised if its cations' strongest Bragg peak is over half a perfect crystal's. Glassy ones have 0.15 to 0.4 of it, and some lie between.", "The hybrid's gaps of these glasses can miss those of real films by about 2 eV either way. Silica's is 9.9 eV against a measured 8.9 (Afanas'ev and Stesmans, 2000), and MgO's barriers on GaN are 2.3 eV for holes and 0.1 for electrons, against a measured 1.2 and 2.8 (Supardan and colleagues, 2019)."], "against_photoemission": "This very pair wasn't compared. In the check's Al₂O₃ on GaN, the insulator's conduction edge over the channel's valence edge is 0.13 eV above the median of 3 series of measurements (whose values span 0.8 eV), and the barrier for holes is within 0.1 eV of the median of 2 series of measurements (whose values span 0.8 eV). In the check's Al₀.₆₄Ti₀.₃₆O₁.₆₈ on GaN, the insulator's conduction edge over the channel's valence edge is 1.55 eV above one group's measured value, and the barrier for holes is 0.66 eV above one group's measured value. This design may miss by another amount.", "quench_ps": 13.8, "partly_crystallised": false, "strongest_bragg_peak_of_the_cations": 0.171, "barriers_ev": {"electrons": 1.895, "holes": 1.586}, "r2scan_gap_at_one_k_point_ev": 2.41, "largest_force_left_ev_angstrom": 0.067, "structure_from_learned_potential": {"lattice_angstrom": [[9.567, 5.524, 0.0], [-9.567, 5.524, 0.0], [0.0, 0.0, 46.649]], "sites_fractional": [["Ga", 0.0009, 0.501, 0.6016], ["Ga", 0.1734, 0.8287, 0.6008], ["Ga", 0.0025, 0.9983, 0.6029], ["Ga", 0.1683, 0.3348, 0.6027], ["Ga", 0.336, 0.6683, 0.6011], ["Ga", 0.3381, 0.1667, 0.6025], ["Ga", 0.5014, 0.5014, 0.603], ["Ga", 0.6721, 0.8339, 0.601], ["Ga", 0.5064, 0.0025, 0.5971], ["Ga", 0.6684, 0.3355, 0.5985], ["Ga", 0.8323, 0.6614, 0.6019], ["Ga", 0.8352, 0.1668, 0.6014], ["N", 0.1701, 0.6645, 0.5865], ["N", 0.3359, 0.9998, 0.5872], ["N", 0.1692, 0.1652, 0.5897], ["N", 0.3349, 0.5007, 0.5883], ["N", 0.5054, 0.8338, 0.5874], ["N", 0.4979, 0.334, 0.5874], ["N", 0.6673, 0.6662, 0.5876], ["N", 0.8391, 0.0006, 0.5876], ["N", 0.6715, 0.1692, 0.5861], ["N", 0.8345, 0.5006, 0.5867], ["N", 0.004, 0.8311, 0.5893], ["N", 0.0011, 0.3333, 0.5882], ["Ga", 0.167, 0.6661, 0.5454], ["Ga", 0.3329, 0.0002, 0.5454], ["Ga", 0.1669, 0.1665, 0.5467], ["Ga", 0.3336, 0.4998, 0.5464], ["Ga", 0.5006, 0.8323, 0.5453], ["Ga", 0.4989, 0.3336, 0.5458], ["Ga", 0.6663, 0.6661, 0.546], ["Ga", 0.8344, 0.0001, 0.5459], ["Ga", 0.6682, 0.1675, 0.5448], ["Ga", 0.8341, 0.5008, 0.5454], ["Ga", 0.0002, 0.833, 0.5465], ["Ga", 0.0004, 0.3336, 0.5463], ["N", 0.0, 0.5, 0.5321], ["N", 0.1667, 0.8333, 0.5321], ["N", 0.0, 0.0, 0.5321], ["N", 0.1667, 0.3333, 0.5321], ["N", 0.3333, 0.6667, 0.5321], ["N", 0.3333, 0.1667, 0.5321], ["N", 0.5, 0.5, 0.5321], ["N", 0.6667, 0.8333, 0.5321], ["N", 0.5, 0.0, 0.5321], ["N", 0.6667, 0.3333, 0.5321], ["N", 0.8333, 0.6667, 0.5321], ["N", 0.8333, 0.1667, 0.5321], ["Ga", 0.0, 0.5, 0.4901], ["Ga", 0.1667, 0.8333, 0.4901], ["Ga", 0.0, 0.0, 0.4901], ["Ga", 0.1667, 0.3333, 0.4901], ["Ga", 0.3333, 0.6667, 0.4901], ["Ga", 0.3333, 0.1667, 0.4901], ["Ga", 0.5, 0.5, 0.4901], ["Ga", 0.6667, 0.8333, 0.4901], ["Ga", 0.5, 0.0, 0.4901], ["Ga", 0.6667, 0.3333, 0.4901], ["Ga", 0.8333, 0.6667, 0.4901], ["Ga", 0.8333, 0.1667, 0.4901], ["N", 0.1667, 0.6667, 0.4764], ["N", 0.3333, 1.0, 0.4764], ["N", 0.1667, 0.1667, 0.4764], ["N", 0.3333, 0.5, 0.4764], ["N", 0.5, 0.8333, 0.4764], ["N", 0.5, 0.3333, 0.4764], ["N", 0.6667, 0.6667, 0.4764], ["N", 0.8333, 1.0, 0.4764], ["N", 0.6667, 0.1667, 0.4764], ["N", 0.8333, 0.5, 0.4764], ["N", 0.0, 0.8333, 0.4764], ["N", 1.0, 0.3333, 0.4764], ["Ga", 0.1667, 0.6667, 0.4344], ["Ga", 0.3333, 1.0, 0.4344], ["Ga", 0.1667, 0.1667, 0.4344], ["Ga", 0.3333, 0.5, 0.4344], ["Ga", 0.5, 0.8333, 0.4344], ["Ga", 0.5, 0.3333, 0.4344], ["Ga", 0.6667, 0.6667, 0.4344], ["Ga", 0.8333, 1.0, 0.4344], ["Ga", 0.6667, 0.1667, 0.4344], ["Ga", 0.8333, 0.5, 0.4344], ["Ga", 0.0, 0.8333, 0.4344], ["Ga", 1.0, 0.3333, 0.4344], ["N", 0.0, 0.5, 0.4207], ["N", 0.1667, 0.8333, 0.4207], ["N", 0.0, 0.0, 0.4207], ["N", 0.1667, 0.3333, 0.4207], ["N", 0.3333, 0.6667, 0.4207], ["N", 0.3333, 0.1667, 0.4207], ["N", 0.5, 0.5, 0.4207], ["N", 0.6667, 0.8333, 0.4207], ["N", 0.5, 0.0, 0.4207], ["N", 0.6667, 0.3333, 0.4207], ["N", 0.8333, 0.6667, 0.4207], ["N", 0.8333, 0.1667, 0.4207], ["Ga", 0.0, 0.5, 0.3788], ["Ga", 0.1667, 0.8333, 0.3788], ["Ga", 0.0, 0.0, 0.3788], ["Ga", 0.1667, 0.3333, 0.3788], ["Ga", 0.3333, 0.6667, 0.3788], ["Ga", 0.3333, 0.1667, 0.3788], ["Ga", 0.5, 0.5, 0.3788], ["Ga", 0.6667, 0.8333, 0.3788], ["Ga", 0.5, 0.0, 0.3788], ["Ga", 0.6667, 0.3333, 0.3788], ["Ga", 0.8333, 0.6667, 0.3788], ["Ga", 0.8333, 0.1667, 0.3788], ["N", 0.1667, 0.6667, 0.365], ["N", 0.3333, 1.0, 0.365], ["N", 0.1667, 0.1667, 0.365], ["N", 0.3333, 0.5, 0.365], ["N", 0.5, 0.8333, 0.365], ["N", 0.5, 0.3333, 0.365], ["N", 0.6667, 0.6667, 0.365], ["N", 0.8333, 1.0, 0.365], ["N", 0.6667, 0.1667, 0.365], ["N", 0.8333, 0.5, 0.365], ["N", 0.0, 0.8333, 0.365], ["N", 1.0, 0.3333, 0.365], ["H", 0.3333, 1.0, 0.3432], ["H", 0.1667, 0.1667, 0.3432], ["H", 0.3333, 0.5, 0.3432], ["H", 0.5, 0.8333, 0.3432], ["H", 0.6667, 0.6667, 0.3432], ["H", 0.6667, 0.1667, 0.3432], ["H", 0.8333, 0.5, 0.3432], ["H", 0.0, 0.8333, 0.3432], ["H", 1.0, 0.3333, 0.3432], ["Ga", 0.0021, 0.5035, 0.004], ["Ga", 0.171, 0.8365, 0.0014], ["Ga", 0.0038, 0.0022, 0.0008], ["Ga", 0.1729, 0.3384, 0.0], ["Ga", 0.3326, 0.668, 0.0002], ["Ga", 0.3422, 0.1688, 0.9979], ["Ga", 0.5053, 0.5011, 0.9986], ["Ga", 0.672, 0.8353, 0.0014], ["Ga", 0.5077, 0.9992, 0.0011], ["Ga", 0.6712, 0.3361, 0.9992], ["Ga", 0.8371, 0.6689, 0.9984], ["Ga", 0.8409, 0.1733, 0.9987], ["N", 0.1715, 0.6719, 0.0154], ["N", 0.3403, 0.0026, 0.0135], ["N", 0.1742, 0.1688, 0.0125], ["N", 0.3389, 0.5039, 0.0131], ["N", 0.5025, 0.8308, 0.0139], ["N", 0.5033, 0.3345, 0.0132], ["N", 0.669, 0.667, 0.0135], ["N", 0.8377, 0.0051, 0.014], ["N", 0.6723, 0.1684, 0.013], ["N", 0.8329, 0.5032, 0.0145], ["N", 0.0048, 0.8365, 0.0137], ["N", 0.0057, 0.3363, 0.0146], ["Ga", 0.1679, 0.6678, 0.0566], ["Ga", 0.3343, 0.0009, 0.0555], ["Ga", 0.1683, 0.167, 0.0551], ["Ga", 0.3344, 0.5005, 0.0552], ["Ga", 0.5001, 0.8326, 0.0559], ["Ga", 0.5003, 0.3333, 0.055], ["Ga", 0.6668, 0.666, 0.0553], ["Ga", 0.834, 0.0012, 0.0557], ["Ga", 0.6681, 0.1675, 0.0553], ["Ga", 0.8323, 0.5006, 0.0559], ["Ga", 0.0001, 0.8331, 0.0556], ["Ga", 0.0006, 0.3329, 0.056], ["N", 0.0, 0.5, 0.0694], ["N", 0.1667, 0.8333, 0.0694], ["N", 0.0, 0.0, 0.0694], ["N", 0.1667, 0.3333, 0.0694], ["N", 0.3333, 0.6667, 0.0694], ["N", 0.3333, 0.1667, 0.0694], ["N", 0.5, 0.5, 0.0694], ["N", 0.6667, 0.8333, 0.0694], ["N", 0.5, 0.0, 0.0694], ["N", 0.6667, 0.3333, 0.0694], ["N", 0.8333, 0.6667, 0.0694], ["N", 0.8333, 0.1667, 0.0694], ["Ga", 0.0, 0.5, 0.1113], ["Ga", 0.1667, 0.8333, 0.1113], ["Ga", 0.0, 0.0, 0.1113], ["Ga", 0.1667, 0.3333, 0.1113], ["Ga", 0.3333, 0.6667, 0.1113], ["Ga", 0.3333, 0.1667, 0.1113], ["Ga", 0.5, 0.5, 0.1113], ["Ga", 0.6667, 0.8333, 0.1113], ["Ga", 0.5, 0.0, 0.1113], ["Ga", 0.6667, 0.3333, 0.1113], ["Ga", 0.8333, 0.6667, 0.1113], ["Ga", 0.8333, 0.1667, 0.1113], ["N", 0.1667, 0.6667, 0.1251], ["N", 0.3333, 1.0, 0.1251], ["N", 0.1667, 0.1667, 0.1251], ["N", 0.3333, 0.5, 0.1251], ["N", 0.5, 0.8333, 0.1251], ["N", 0.5, 0.3333, 0.1251], ["N", 0.6667, 0.6667, 0.1251], ["N", 0.8333, 1.0, 0.1251], ["N", 0.6667, 0.1667, 0.1251], ["N", 0.8333, 0.5, 0.1251], ["N", 0.0, 0.8333, 0.1251], ["N", 1.0, 0.3333, 0.1251], ["Ga", 0.1667, 0.6667, 0.167], ["Ga", 0.3333, 1.0, 0.167], ["Ga", 0.1667, 0.1667, 0.167], ["Ga", 0.3333, 0.5, 0.167], ["Ga", 0.5, 0.8333, 0.167], ["Ga", 0.5, 0.3333, 0.167], ["Ga", 0.6667, 0.6667, 0.167], ["Ga", 0.8333, 1.0, 0.167], ["Ga", 0.6667, 0.1667, 0.167], ["Ga", 0.8333, 0.5, 0.167], ["Ga", 0.0, 0.8333, 0.167], ["Ga", 1.0, 0.3333, 0.167], ["N", 0.0, 0.5, 0.1807], ["N", 0.1667, 0.8333, 0.1807], ["N", 0.0, 0.0, 0.1807], ["N", 0.1667, 0.3333, 0.1807], ["N", 0.3333, 0.6667, 0.1807], ["N", 0.3333, 0.1667, 0.1807], ["N", 0.5, 0.5, 0.1807], ["N", 0.6667, 0.8333, 0.1807], ["N", 0.5, 0.0, 0.1807], ["N", 0.6667, 0.3333, 0.1807], ["N", 0.8333, 0.6667, 0.1807], ["N", 0.8333, 0.1667, 0.1807], ["Ga", 0.0, 0.5, 0.2227], ["Ga", 0.1667, 0.8333, 0.2227], ["Ga", 0.0, 0.0, 0.2227], ["Ga", 0.1667, 0.3333, 0.2227], ["Ga", 0.3333, 0.6667, 0.2227], ["Ga", 0.3333, 0.1667, 0.2227], ["Ga", 0.5, 0.5, 0.2227], ["Ga", 0.6667, 0.8333, 0.2227], ["Ga", 0.5, 0.0, 0.2227], ["Ga", 0.6667, 0.3333, 0.2227], ["Ga", 0.8333, 0.6667, 0.2227], ["Ga", 0.8333, 0.1667, 0.2227], ["N", 0.1667, 0.6667, 0.2364], ["N", 0.3333, 1.0, 0.2364], ["N", 0.1667, 0.1667, 0.2364], ["N", 0.3333, 0.5, 0.2364], ["N", 0.5, 0.8333, 0.2364], ["N", 0.5, 0.3333, 0.2364], ["N", 0.6667, 0.6667, 0.2364], ["N", 0.8333, 1.0, 0.2364], ["N", 0.6667, 0.1667, 0.2364], ["N", 0.8333, 0.5, 0.2364], ["N", 0.0, 0.8333, 0.2364], ["N", 1.0, 0.3333, 0.2364], ["H", 0.3333, 1.0, 0.2583], ["H", 0.1667, 0.1667, 0.2583], ["H", 0.3333, 0.5, 0.2583], ["H", 0.5, 0.8333, 0.2583], ["H", 0.6667, 0.6667, 0.2583], ["H", 0.6667, 0.1667, 0.2583], ["H", 0.8333, 0.5, 0.2583], ["H", 0.0, 0.8333, 0.2583], ["H", 1.0, 0.3333, 0.2583], ["O", 0.0482, 0.1706, 0.912], ["O", 0.7167, 0.2817, 0.8455], ["O", 0.9098, 0.1253, 0.8606], ["Y", 0.4256, 0.7538, 0.8362], ["Y", 0.348, 0.5157, 0.9334], ["Al", 0.5763, 0.5206, 0.8302], ["Al", 0.6719, 0.8316, 0.8958], ["O", 0.0829, 0.6019, 0.9146], ["O", 0.5211, 0.9116, 0.7973], ["O", 0.6445, 0.3213, 0.6372], ["Y", 0.4319, 0.1925, 0.7208], ["Al", 0.8371, 0.8474, 0.9467], ["O", 0.9344, 0.3461, 0.6906], ["Al", 0.1168, 0.5778, 0.8793], ["O", 0.525, 0.0127, 0.6387], ["O", 0.1853, 0.378, 0.7026], ["O", 0.1107, 0.9764, 0.7714], ["Al", 0.5216, 0.1639, 0.6527], ["Al", 0.0916, 0.8126, 0.7655], ["O", 0.6687, 0.8411, 0.7601], ["O", 0.4498, 0.6531, 0.7096], ["O", 0.6268, 0.2886, 0.7488], ["O", 0.7851, 0.5255, 0.706], ["O", 0.1851, 0.4574, 0.8831], ["O", 0.2049, 0.9594, 0.8671], ["Al", 0.22, 0.5288, 0.783], ["O", 0.3713, 0.1484, 0.9585], ["O", 0.8592, 0.4688, 0.7954], ["O", 0.7078, 0.5374, 0.852], ["O", 0.1902, 0.6129, 0.8117], ["O", 0.3552, 0.1384, 0.6423], ["O", 0.9646, 0.9218, 0.8393], ["Al", 0.8316, 0.8208, 0.6547], ["O", 0.171, 0.6159, 0.6906], ["Al", 0.3755, 0.2353, 0.7915], ["Al", 0.0816, 0.4573, 0.7144], ["O", 0.8422, 0.707, 0.9607], ["O", 0.6634, 0.6902, 0.8109], ["Y", 0.3378, 0.7779, 0.7197], ["Y", 0.7689, 0.5111, 0.7536], ["O", 0.6616, 0.8318, 0.8583], ["O", 0.8096, 0.7895, 0.6924], ["Al", 0.3343, 0.9151, 0.8773], ["Al", 0.1515, 0.6684, 0.9483], ["O", 0.5823, 0.2135, 0.6876], ["Al", 0.5857, 0.6743, 0.7766], ["O", 0.6761, 0.9869, 0.91], ["O", 0.9825, 0.0103, 0.9605], ["O", 0.1706, 0.3298, 0.9603], ["Al", 0.355, 0.9882, 0.9471], ["Y", 0.178, 0.9801, 0.6707], ["Al", 0.5715, 0.8874, 0.9392], ["O", 0.3172, 0.2508, 0.7567], ["O", 0.9955, 0.5287, 0.6391], ["O", 0.9032, 0.3087, 0.8939], ["O", 0.1687, 0.3397, 0.642], ["Y", 0.1686, 0.9517, 0.8213], ["O", 0.262, 0.8393, 0.7595], ["O", 0.4965, 0.9666, 0.961], ["O", 0.4965, 0.5044, 0.6425], ["Y", 0.999, 0.2169, 0.6727], ["Y", 0.669, 0.2669, 0.8008], ["O", 0.0873, 0.3488, 0.7917], ["O", 0.8094, 0.9874, 0.8087], ["Al", 0.9012, 0.7044, 0.7056], ["O", 0.9411, 0.3815, 0.7421], ["O", 0.188, 0.0758, 0.7123], ["O", 0.778, 0.1605, 0.7745], ["Y", 0.0324, 0.162, 0.8205], ["O", 0.2654, 0.7337, 0.868], ["Al", 0.0116, 0.5823, 0.816], ["Y", 0.5308, 0.344, 0.9303], ["Y", 0.3752, 0.4641, 0.735], ["Al", 0.0171, 0.1798, 0.9478], ["O", 0.0489, 0.7459, 0.8011], ["O", 0.7822, 0.0518, 0.6929], ["O", 0.9929, 0.9744, 0.6444], ["O", 0.53, 0.8754, 0.6802], ["O", 0.8178, 0.1437, 0.6404], ["O", 0.0307, 0.7593, 0.6805], ["Al", 0.0917, 0.6605, 0.662], ["Y", 0.3349, 0.5161, 0.6675], ["O", 0.8352, 0.854, 0.9085], ["Y", 0.7469, 0.2194, 0.7174], ["O", 0.395, 0.3966, 0.9017], ["O", 0.2115, 0.822, 0.6404], ["O", 0.5167, 0.7297, 0.9167], ["O", 0.7017, 0.858, 0.6414], ["Al", 0.7792, 0.4411, 0.8654], ["O", 0.5245, 0.9855, 0.7399], ["O", 0.878, 0.2053, 0.9594], ["O", 0.1977, 0.8402, 0.9606], ["O", 0.3328, 0.929, 0.6873], ["O", 0.4274, 0.5237, 0.845], ["O", 0.4849, 0.9644, 0.8559], ["O", 0.4915, 0.4821, 0.9591], ["O", 0.8019, 0.6617, 0.6409], ["Al", 0.033, 0.2697, 0.8837], ["O", 0.421, 0.0982, 0.7906], ["O", 0.3524, 0.6934, 0.6408], ["O", 0.3794, 0.9788, 0.9116], ["O", 0.23, 0.1677, 0.8134], ["O", 0.9604, 0.7206, 0.741], ["O", 0.6817, 0.3414, 0.9602], ["O", 0.7148, 0.395, 0.9015], ["Al", 0.6937, 0.9792, 0.7825], ["O", 0.3021, 0.6591, 0.9601], ["Y", 0.7105, 0.1133, 0.8714], ["Al", 0.1372, 0.1069, 0.7465], ["Al", 0.3863, 0.8563, 0.6577], ["Y", 0.6592, 0.8387, 0.7131], ["O", 0.2096, 0.5515, 0.7451], ["Al", 0.4313, 0.962, 0.7724], ["Y", 0.6401, 0.4641, 0.6698], ["O", 0.0077, 0.536, 0.966], ["O", 0.0089, 0.1531, 0.7487], ["Y", 0.0394, 0.007, 0.8831], ["O", 0.6092, 0.5718, 0.7518], ["O", 0.4579, 0.3815, 0.7007], ["O", 0.1641, 0.2407, 0.8617], ["O", 0.6877, 0.8574, 0.9614], ["Al", 0.3119, 0.4046, 0.8703], ["Al", 0.6817, 0.9959, 0.659], ["O", 0.5309, 0.3774, 0.8053], ["Al", 0.7822, 0.8476, 0.8307], ["Al", 0.9602, 0.2658, 0.7644], ["O", 0.4025, 0.5843, 0.7822], ["O", 0.9739, 0.5418, 0.8545], ["Y", 0.866, 0.3891, 0.9332]]}, "structure_after_r2scan": {"lattice_angstrom": [[9.567, 5.524, 0.0], [-9.567, 5.524, 0.0], [0.0, 0.0, 46.649]], "sites_fractional": [["Ga", 0.9983, 0.5, 0.6017], ["Ga", 0.17, 0.8273, 0.6009], ["Ga", 0.9993, 0.9966, 0.6029], ["Ga", 0.1646, 0.3331, 0.603], ["Ga", 0.3327, 0.6663, 0.6017], ["Ga", 0.3349, 0.1653, 0.6024], ["Ga", 0.4981, 0.4999, 0.6029], ["Ga", 0.6689, 0.8328, 0.6011], ["Ga", 0.5031, 0.0012, 0.5974], ["Ga", 0.6657, 0.3338, 0.5989], ["Ga", 0.8286, 0.6599, 0.6019], ["Ga", 0.8319, 0.165, 0.6015], ["N", 0.1678, 0.6634, 0.5866], ["N", 0.3332, 0.9985, 0.5873], ["N", 0.1663, 0.164, 0.5897], ["N", 0.3315, 0.4992, 0.5884], ["N", 0.5023, 0.8327, 0.5876], ["N", 0.4956, 0.3328, 0.5874], ["N", 0.6643, 0.6654, 0.5876], ["N", 0.8363, 0.9991, 0.5876], ["N", 0.6685, 0.1676, 0.5863], ["N", 0.8316, 0.4992, 0.5869], ["N", 0.0009, 0.8296, 0.5893], ["N", 0.9981, 0.3319, 0.5883], ["Ga", 0.1669, 0.666, 0.5455], ["Ga", 0.3326, 0.0001, 0.5455], ["Ga", 0.1666, 0.1665, 0.5468], ["Ga", 0.3331, 0.4998, 0.5465], ["Ga", 0.5003, 0.8322, 0.5456], ["Ga", 0.4988, 0.3336, 0.5459], ["Ga", 0.666, 0.6661, 0.546], ["Ga", 0.8341, 0.0001, 0.546], ["Ga", 0.668, 0.1675, 0.545], ["Ga", 0.8337, 0.5006, 0.5455], ["Ga", 0.9998, 0.8327, 0.5466], ["Ga", 1.0, 0.3335, 0.5464], ["N", 0.0, 0.5, 0.5321], ["N", 0.1667, 0.8333, 0.5321], ["N", 0.0, 0.0, 0.5321], ["N", 0.1667, 0.3333, 0.5321], ["N", 0.3333, 0.6667, 0.5321], ["N", 0.3333, 0.1667, 0.5321], ["N", 0.5, 0.5, 0.5321], ["N", 0.6667, 0.8333, 0.5321], ["N", 0.5, 0.0, 0.5321], ["N", 0.6667, 0.3333, 0.5321], ["N", 0.8333, 0.6667, 0.5321], ["N", 0.8333, 0.1667, 0.5321], ["Ga", 0.0, 0.5, 0.4901], ["Ga", 0.1667, 0.8333, 0.4901], ["Ga", 0.0, 0.0, 0.4901], ["Ga", 0.1667, 0.3333, 0.4901], ["Ga", 0.3333, 0.6667, 0.4901], ["Ga", 0.3333, 0.1667, 0.4901], ["Ga", 0.5, 0.5, 0.4901], ["Ga", 0.6667, 0.8333, 0.4901], ["Ga", 0.5, 0.0, 0.4901], ["Ga", 0.6667, 0.3333, 0.4901], ["Ga", 0.8333, 0.6667, 0.4901], ["Ga", 0.8333, 0.1667, 0.4901], ["N", 0.1667, 0.6667, 0.4764], ["N", 0.3333, 1.0, 0.4764], ["N", 0.1667, 0.1667, 0.4764], ["N", 0.3333, 0.5, 0.4764], ["N", 0.5, 0.8333, 0.4764], ["N", 0.5, 0.3333, 0.4764], ["N", 0.6667, 0.6667, 0.4764], ["N", 0.8333, 1.0, 0.4764], ["N", 0.6667, 0.1667, 0.4764], ["N", 0.8333, 0.5, 0.4764], ["N", 0.0, 0.8333, 0.4764], ["N", 1.0, 0.3333, 0.4764], ["Ga", 0.1667, 0.6667, 0.4344], ["Ga", 0.3333, 1.0, 0.4344], ["Ga", 0.1667, 0.1667, 0.4344], ["Ga", 0.3333, 0.5, 0.4344], ["Ga", 0.5, 0.8333, 0.4344], ["Ga", 0.5, 0.3333, 0.4344], ["Ga", 0.6667, 0.6667, 0.4344], ["Ga", 0.8333, 1.0, 0.4344], ["Ga", 0.6667, 0.1667, 0.4344], ["Ga", 0.8333, 0.5, 0.4344], ["Ga", 0.0, 0.8333, 0.4344], ["Ga", 1.0, 0.3333, 0.4344], ["N", 0.0, 0.5, 0.4207], ["N", 0.1667, 0.8333, 0.4207], ["N", 0.0, 0.0, 0.4207], ["N", 0.1667, 0.3333, 0.4207], ["N", 0.3333, 0.6667, 0.4207], ["N", 0.3333, 0.1667, 0.4207], ["N", 0.5, 0.5, 0.4207], ["N", 0.6667, 0.8333, 0.4207], ["N", 0.5, 0.0, 0.4207], ["N", 0.6667, 0.3333, 0.4207], ["N", 0.8333, 0.6667, 0.4207], ["N", 0.8333, 0.1667, 0.4207], ["Ga", 0.0, 0.5, 0.3788], ["Ga", 0.1667, 0.8333, 0.3788], ["Ga", 0.0, 0.0, 0.3788], ["Ga", 0.1667, 0.3333, 0.3788], ["Ga", 0.3333, 0.6667, 0.3788], ["Ga", 0.3333, 0.1667, 0.3788], ["Ga", 0.5, 0.5, 0.3788], ["Ga", 0.6667, 0.8333, 0.3788], ["Ga", 0.5, 0.0, 0.3788], ["Ga", 0.6667, 0.3333, 0.3788], ["Ga", 0.8333, 0.6667, 0.3788], ["Ga", 0.8333, 0.1667, 0.3788], ["N", 0.1667, 0.6667, 0.365], ["N", 0.3333, 1.0, 0.365], ["N", 0.1667, 0.1667, 0.365], ["N", 0.3333, 0.5, 0.365], ["N", 0.5, 0.8333, 0.365], ["N", 0.5, 0.3333, 0.365], ["N", 0.6667, 0.6667, 0.365], ["N", 0.8333, 1.0, 0.365], ["N", 0.6667, 0.1667, 0.365], ["N", 0.8333, 0.5, 0.365], ["N", 0.0, 0.8333, 0.365], ["N", 1.0, 0.3333, 0.365], ["H", 0.3333, 1.0, 0.3432], ["H", 0.1667, 0.1667, 0.3432], ["H", 0.3333, 0.5, 0.3432], ["H", 0.5, 0.8333, 0.3432], ["H", 0.6667, 0.6667, 0.3432], ["H", 0.6667, 0.1667, 0.3432], ["H", 0.8333, 0.5, 0.3432], ["H", 0.0, 0.8333, 0.3432], ["H", 1.0, 0.3333, 0.3432], ["Ga", 0.9985, 0.5024, 0.004], ["Ga", 0.1675, 0.8357, 0.0014], ["Ga", 0.9998, 0.0013, 0.0006], ["Ga", 0.1685, 0.3367, 0.9998], ["Ga", 0.3285, 0.6667, 0.0001], ["Ga", 0.3382, 0.1678, 0.9981], ["Ga", 0.501, 0.5002, 0.9985], ["Ga", 0.6681, 0.8347, 0.0015], ["Ga", 0.5038, 0.9982, 0.001], ["Ga", 0.6669, 0.3354, 0.9992], ["Ga", 0.8335, 0.6683, 0.9983], ["Ga", 0.8368, 0.1727, 0.9989], ["N", 0.1681, 0.6712, 0.0154], ["N", 0.3371, 0.0017, 0.0135], ["N", 0.1704, 0.1677, 0.0124], ["N", 0.3348, 0.5026, 0.013], ["N", 0.4988, 0.8301, 0.0139], ["N", 0.4995, 0.3339, 0.0132], ["N", 0.6655, 0.6663, 0.0134], ["N", 0.8344, 0.0044, 0.0141], ["N", 0.6684, 0.1677, 0.013], ["N", 0.8294, 0.5024, 0.0145], ["N", 0.0016, 0.8361, 0.0136], ["N", 0.0025, 0.3357, 0.0147], ["Ga", 0.1675, 0.6677, 0.0565], ["Ga", 0.3339, 0.0008, 0.0555], ["Ga", 0.1677, 0.1669, 0.055], ["Ga", 0.3339, 0.5004, 0.0551], ["Ga", 0.4996, 0.8325, 0.0558], ["Ga", 0.4999, 0.3335, 0.055], ["Ga", 0.6663, 0.6659, 0.0552], ["Ga", 0.8336, 0.0012, 0.0557], ["Ga", 0.6676, 0.1674, 0.0552], ["Ga", 0.8317, 0.5006, 0.0558], ["Ga", 0.9997, 0.8332, 0.0555], ["Ga", 0.0003, 0.3329, 0.056], ["N", 0.0, 0.5, 0.0694], ["N", 0.1667, 0.8333, 0.0694], ["N", 0.0, 0.0, 0.0694], ["N", 0.1667, 0.3333, 0.0694], ["N", 0.3333, 0.6667, 0.0694], ["N", 0.3333, 0.1667, 0.0694], ["N", 0.5, 0.5, 0.0694], ["N", 0.6667, 0.8333, 0.0694], ["N", 0.5, 0.0, 0.0694], ["N", 0.6667, 0.3333, 0.0694], ["N", 0.8333, 0.6667, 0.0694], ["N", 0.8333, 0.1667, 0.0694], ["Ga", 0.0, 0.5, 0.1113], ["Ga", 0.1667, 0.8333, 0.1113], ["Ga", 0.0, 0.0, 0.1113], ["Ga", 0.1667, 0.3333, 0.1113], ["Ga", 0.3333, 0.6667, 0.1113], ["Ga", 0.3333, 0.1667, 0.1113], ["Ga", 0.5, 0.5, 0.1113], ["Ga", 0.6667, 0.8333, 0.1113], ["Ga", 0.5, 0.0, 0.1113], ["Ga", 0.6667, 0.3333, 0.1113], ["Ga", 0.8333, 0.6667, 0.1113], ["Ga", 0.8333, 0.1667, 0.1113], ["N", 0.1667, 0.6667, 0.1251], ["N", 0.3333, 1.0, 0.1251], ["N", 0.1667, 0.1667, 0.1251], ["N", 0.3333, 0.5, 0.1251], ["N", 0.5, 0.8333, 0.1251], ["N", 0.5, 0.3333, 0.1251], ["N", 0.6667, 0.6667, 0.1251], ["N", 0.8333, 1.0, 0.1251], ["N", 0.6667, 0.1667, 0.1251], ["N", 0.8333, 0.5, 0.1251], ["N", 0.0, 0.8333, 0.1251], ["N", 1.0, 0.3333, 0.1251], ["Ga", 0.1667, 0.6667, 0.167], ["Ga", 0.3333, 1.0, 0.167], ["Ga", 0.1667, 0.1667, 0.167], ["Ga", 0.3333, 0.5, 0.167], ["Ga", 0.5, 0.8333, 0.167], ["Ga", 0.5, 0.3333, 0.167], ["Ga", 0.6667, 0.6667, 0.167], ["Ga", 0.8333, 1.0, 0.167], ["Ga", 0.6667, 0.1667, 0.167], ["Ga", 0.8333, 0.5, 0.167], ["Ga", 0.0, 0.8333, 0.167], ["Ga", 1.0, 0.3333, 0.167], ["N", 0.0, 0.5, 0.1807], ["N", 0.1667, 0.8333, 0.1807], ["N", 0.0, 0.0, 0.1807], ["N", 0.1667, 0.3333, 0.1807], ["N", 0.3333, 0.6667, 0.1807], ["N", 0.3333, 0.1667, 0.1807], ["N", 0.5, 0.5, 0.1807], ["N", 0.6667, 0.8333, 0.1807], ["N", 0.5, 0.0, 0.1807], ["N", 0.6667, 0.3333, 0.1807], ["N", 0.8333, 0.6667, 0.1807], ["N", 0.8333, 0.1667, 0.1807], ["Ga", 0.0, 0.5, 0.2227], ["Ga", 0.1667, 0.8333, 0.2227], ["Ga", 0.0, 0.0, 0.2227], ["Ga", 0.1667, 0.3333, 0.2227], ["Ga", 0.3333, 0.6667, 0.2227], ["Ga", 0.3333, 0.1667, 0.2227], ["Ga", 0.5, 0.5, 0.2227], ["Ga", 0.6667, 0.8333, 0.2227], ["Ga", 0.5, 0.0, 0.2227], ["Ga", 0.6667, 0.3333, 0.2227], ["Ga", 0.8333, 0.6667, 0.2227], ["Ga", 0.8333, 0.1667, 0.2227], ["N", 0.1667, 0.6667, 0.2364], ["N", 0.3333, 1.0, 0.2364], ["N", 0.1667, 0.1667, 0.2364], ["N", 0.3333, 0.5, 0.2364], ["N", 0.5, 0.8333, 0.2364], ["N", 0.5, 0.3333, 0.2364], ["N", 0.6667, 0.6667, 0.2364], ["N", 0.8333, 1.0, 0.2364], ["N", 0.6667, 0.1667, 0.2364], ["N", 0.8333, 0.5, 0.2364], ["N", 0.0, 0.8333, 0.2364], ["N", 1.0, 0.3333, 0.2364], ["H", 0.3333, 1.0, 0.2583], ["H", 0.1667, 0.1667, 0.2583], ["H", 0.3333, 0.5, 0.2583], ["H", 0.5, 0.8333, 0.2583], ["H", 0.6667, 0.6667, 0.2583], ["H", 0.6667, 0.1667, 0.2583], ["H", 0.8333, 0.5, 0.2583], ["H", 0.0, 0.8333, 0.2583], ["H", 1.0, 0.3333, 0.2583], ["O", 0.0312, 0.166, 0.9117], ["O", 0.7, 0.283, 0.846], ["O", 0.8914, 0.131, 0.8593], ["Y", 0.4135, 0.7545, 0.8361], ["Y", 0.3374, 0.5116, 0.9331], ["Al", 0.5626, 0.5212, 0.8305], ["Al", 0.6601, 0.829, 0.8956], ["O", 0.0735, 0.6033, 0.9146], ["O", 0.507, 0.9144, 0.7972], ["O", 0.6378, 0.3168, 0.6375], ["Y", 0.4216, 0.1954, 0.7218], ["Al", 0.8279, 0.8456, 0.9466], ["O", 0.9199, 0.3436, 0.6912], ["Al", 0.105, 0.5768, 0.8792], ["O", 0.5179, 0.0101, 0.639], ["O", 0.1722, 0.3778, 0.7029], ["O", 0.0972, 0.9764, 0.7717], ["Al", 0.5129, 0.1606, 0.6531], ["Al", 0.0788, 0.8131, 0.7658], ["O", 0.6495, 0.8415, 0.7599], ["O", 0.4368, 0.6521, 0.7098], ["O", 0.6158, 0.2926, 0.7492], ["O", 0.7725, 0.5253, 0.7063], ["O", 0.1695, 0.4535, 0.883], ["O", 0.1924, 0.9572, 0.8672], ["Al", 0.2065, 0.5303, 0.7836], ["O", 0.3629, 0.1462, 0.9587], ["O", 0.8458, 0.4688, 0.7959], ["O", 0.6962, 0.5416, 0.8521], ["O", 0.1776, 0.6162, 0.8121], ["O", 0.3477, 0.1357, 0.6422], ["O", 0.9506, 0.9222, 0.8399], ["Al", 0.8259, 0.8179, 0.6547], ["O", 0.1563, 0.6162, 0.6917], ["Al", 0.3617, 0.237, 0.792], ["Al", 0.068, 0.4569, 0.7148], ["O", 0.8358, 0.7066, 0.9607], ["O", 0.6494, 0.6898, 0.8108], ["Y", 0.3273, 0.7785, 0.7202], ["Y", 0.7572, 0.5138, 0.7542], ["O", 0.6475, 0.8282, 0.8583], ["O", 0.8015, 0.7892, 0.6923], ["Al", 0.3223, 0.9139, 0.8773], ["Al", 0.1443, 0.6667, 0.9482], ["O", 0.5695, 0.2143, 0.6881], ["Al", 0.5716, 0.675, 0.7767], ["O", 0.6633, 0.9828, 0.91], ["O", 0.9737, 0.0087, 0.9604], ["O", 0.1611, 0.3264, 0.9601], ["Al", 0.3479, 0.9872, 0.947], ["Y", 0.1707, 0.9797, 0.6712], ["Al", 0.5621, 0.8832, 0.9393], ["O", 0.3045, 0.2519, 0.757], ["O", 0.9918, 0.526, 0.6392], ["O", 0.8891, 0.3068, 0.8949], ["O", 0.1595, 0.3362, 0.6422], ["Y", 0.1538, 0.9529, 0.8213], ["O", 0.2484, 0.8387, 0.7598], ["O", 0.4885, 0.9645, 0.9609], ["O", 0.4886, 0.4995, 0.6422], ["Y", 0.9879, 0.2178, 0.6733], ["Y", 0.6546, 0.2676, 0.8012], ["O", 0.0728, 0.3518, 0.7926], ["O", 0.7951, 0.9836, 0.8084], ["Al", 0.8915, 0.7029, 0.7055], ["O", 0.9278, 0.3826, 0.7425], ["O", 0.1783, 0.0751, 0.7129], ["O", 0.7652, 0.1609, 0.7748], ["Y", 0.0163, 0.1614, 0.8204], ["O", 0.2541, 0.7325, 0.8682], ["Al", 0.9983, 0.5832, 0.8163], ["Y", 0.5192, 0.3418, 0.93], ["Y", 0.3597, 0.4644, 0.7355], ["Al", 0.006, 0.1776, 0.9476], ["O", 0.0338, 0.7461, 0.8013], ["O", 0.7722, 0.0498, 0.6933], ["O", 0.987, 0.9705, 0.644], ["O", 0.5221, 0.874, 0.6805], ["O", 0.8105, 0.1394, 0.6404], ["O", 0.019, 0.7584, 0.6798], ["Al", 0.0821, 0.6593, 0.6622], ["Y", 0.3281, 0.5089, 0.6681], ["O", 0.8235, 0.852, 0.9084], ["Y", 0.7325, 0.2166, 0.7184], ["O", 0.3802, 0.3908, 0.9015], ["O", 0.2042, 0.8191, 0.6404], ["O", 0.5068, 0.7259, 0.917], ["O", 0.6958, 0.8557, 0.6416], ["Al", 0.7657, 0.4435, 0.8655], ["O", 0.5071, 0.9949, 0.7395], ["O", 0.8693, 0.2046, 0.9597], ["O", 0.1913, 0.8387, 0.9606], ["O", 0.3223, 0.9245, 0.6871], ["O", 0.4123, 0.5204, 0.8453], ["O", 0.4721, 0.9639, 0.8558], ["O", 0.4812, 0.4795, 0.959], ["O", 0.7939, 0.6578, 0.6408], ["Al", 0.0163, 0.2661, 0.8834], ["O", 0.4073, 0.1009, 0.7907], ["O", 0.3462, 0.6893, 0.6413], ["O", 0.3702, 0.9803, 0.9113], ["O", 0.2155, 0.1684, 0.8136], ["O", 0.9494, 0.721, 0.7409], ["O", 0.671, 0.3396, 0.9602], ["O", 0.7027, 0.3962, 0.9017], ["Al", 0.6797, 0.9798, 0.7829], ["O", 0.2947, 0.6568, 0.9601], ["Y", 0.6947, 0.1166, 0.8724], ["Al", 0.1258, 0.1079, 0.747], ["Al", 0.3784, 0.8525, 0.6579], ["Y", 0.6484, 0.8331, 0.7131], ["O", 0.1969, 0.5499, 0.7457], ["Al", 0.4169, 0.9648, 0.7724], ["Y", 0.6294, 0.4589, 0.6701], ["O", 0.0016, 0.5342, 0.966], ["O", 0.9997, 0.1569, 0.7499], ["Y", 0.0286, 0.0035, 0.8834], ["O", 0.5966, 0.5749, 0.7516], ["O", 0.4435, 0.3835, 0.7004], ["O", 0.1472, 0.2347, 0.862], ["O", 0.6795, 0.8552, 0.9615], ["Al", 0.2955, 0.3994, 0.8701], ["Al", 0.6743, 0.9926, 0.6593], ["O", 0.5176, 0.3786, 0.8057], ["Al", 0.7683, 0.8462, 0.8309], ["Al", 0.9478, 0.2685, 0.765], ["O", 0.3889, 0.5849, 0.7827], ["O", 0.9609, 0.5419, 0.8548], ["Y", 0.8552, 0.3902, 0.9334]]}, "definitions": "The barrier for holes is the channel's valence edge less the insulator's, and that for electrons is the insulator's conduction edge less the channel's. By our own rule, the glass's valence edge passes over one filled level for every 20 anions, which in oxides usually puts it 0.2 to 0.7 eV under the highest, and with nitrogen can put it further. Its conduction edge passes over up to as many empty levels that are spread over fewer than ten atoms.", "run_times": ["r²SCAN and HSE06 on the channel's crystal (4 atoms): 11 s on 16 vCPUs (Intel Xeon).", "melt, quench and vibrations of the glass with PET-MAD, 6 runs (110 atoms): 780 to 2,327 s each on 4 vCPUs (AMD EPYC, Intel Xeon).", "r²SCAN relaxation of the glass in the DFT code, 6 runs (110 atoms): 88 to 298 s each on 16 vCPUs (AMD EPYC, Intel Xeon).", "levels of the glass in the DFT code, once with HSE06 and twice with dielectric-dependent PBE0, 6 runs (110 atoms): 151 to 569 s each on 16 vCPUs (AMD EPYC).", "melt and quench of the insulator on the channel with PET-MAD, 10 runs (297 atoms): 624 to 1,749 s each on 16 vCPUs (AMD EPYC, Intel Xeon).", "r²SCAN relaxation of the stack in the DFT code, 10 runs (387 atoms): 371 to 1,001 s each on 16 vCPUs (AMD EPYC, Intel Xeon)."]}